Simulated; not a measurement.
{"material": "amorphous Ga₀.₆Si₀.₄O₁.₇ on GaN", "family": "amorphous insulators on GaN and silicon carbide", "design": {"channel": "GaN", "host": "Ga", "guest": "Si", "share": 0.4, "nitrogen": 0}, "what": "one periodic stack of amorphous Ga₀.₆Si₀.₄O₁.₇ and GaN(0001), with two interfaces", "formula": "Ga148H18N120O89Si19", "method": "Quenched from the melt with the learned potential PET-MAD, and partly relaxed in r²SCAN with the channel's inner planes held. The barriers use this stack's line-up, HSE06 edges for the channel, and dielectric-dependent PBE0 edges for the vibrating glass. The channel is two mirrored halves, whose backs are capped with hydrogen and face each other across a gap.", "check_against_measurements": {"summary": "Barriers for holes were compared with 18 photoemission values from three groups, mostly of simple oxides on GaN. A change of insulator within one group's values was 0.63 eV off, against 1.03 eV for predicting no change, but among the metal oxides alone it was hardly better than predicting no change. Barriers for electrons failed the same check (1.6 eV off, no better than no change), and oxynitrides, the interface's own dipole and the other properties are unchecked.", "properties": {"barrier for holes": {"bar": "missed, with an error in a change of 0.63 eV, where 0.5 was allowed and predicting no change gives 1.03", "least_change_taken_as_resolved": "0.65 eV"}}, "failed": {"barrier for electrons": "an error in a change of 1.63 eV, against a bar of 0.50 and 1.60 for predicting no change"}}, "known_limit": "Against 12 measured cases on GaN and SiC, ten of this method's conduction edges were within about 0.8 eV, as often high as low. MgO's was about 3 eV too low, and that of an oxide of Al and Ti 1.5 eV too high. So a change in the barrier for electrons between insulators was no better than predicting none.", "caveats": ["By our own rule, a cell is partly crystallised if its cations' strongest Bragg peak is over half a perfect crystal's. Glassy ones have 0.15 to 0.4 of it, and some lie between.", "The hybrid's gaps of these glasses can miss those of real films by about 2 eV either way. Silica's is 9.9 eV against a measured 8.9 (Afanas'ev and Stesmans, 2000), and MgO's barriers on GaN are 2.3 eV for holes and 0.1 for electrons, against a measured 1.2 and 2.8 (Supardan and colleagues, 2019)."], "against_photoemission": "This very pair wasn't compared. In the check's Ga₂O₃ on GaN, the insulator's conduction edge over the channel's valence edge is 0.38 eV below one group's measured value, and the barrier for holes is within 0.1 eV of one group's measured value. This design may miss by another amount.", "quench_ps": 14.1, "partly_crystallised": false, "strongest_bragg_peak_of_the_cations": 0.212, "barriers_ev": {"electrons": 1.382, "holes": 1.848}, "r2scan_gap_at_one_k_point_ev": 2.063, "largest_force_left_ev_angstrom": 0.116, "structure_from_learned_potential": {"lattice_angstrom": [[9.567, 5.524, 0.0], [-9.567, 5.524, 0.0], [0.0, 0.0, 47.676]], "sites_fractional": [["Ga", 0.9957, 0.4991, 0.5878], ["Ga", 0.1704, 0.8415, 0.5865], ["Ga", 0.9994, 0.0029, 0.587], ["Ga", 0.1617, 0.3285, 0.5911], ["Ga", 0.3198, 0.6643, 0.5908], ["Ga", 0.3352, 0.1684, 0.5863], ["Ga", 0.4931, 0.4997, 0.5874], ["Ga", 0.6696, 0.8359, 0.5892], ["Ga", 0.5065, 0.0045, 0.5909], ["Ga", 0.6624, 0.3358, 0.5864], ["Ga", 0.8336, 0.6711, 0.5864], ["Ga", 0.825, 0.1641, 0.5878], ["N", 0.1591, 0.6695, 0.5745], ["N", 0.338, 0.0041, 0.5742], ["N", 0.169, 0.1685, 0.5749], ["N", 0.3241, 0.4999, 0.5764], ["N", 0.4957, 0.8305, 0.5776], ["N", 0.4974, 0.3351, 0.5736], ["N", 0.6633, 0.6659, 0.5753], ["N", 0.8348, 0.0027, 0.5738], ["N", 0.6616, 0.1711, 0.5739], ["N", 0.8306, 0.501, 0.5747], ["N", 0.0006, 0.8373, 0.5742], ["N", 0.9966, 0.332, 0.5761], ["Ga", 0.1661, 0.667, 0.5338], ["Ga", 0.3349, 0.0009, 0.5337], ["Ga", 0.1672, 0.1675, 0.5339], ["Ga", 0.3311, 0.4999, 0.5349], ["Ga", 0.4991, 0.8329, 0.5355], ["Ga", 0.4998, 0.3334, 0.5332], ["Ga", 0.6659, 0.6668, 0.5341], ["Ga", 0.8334, 0.0002, 0.5336], ["Ga", 0.6654, 0.1665, 0.5336], ["Ga", 0.8333, 0.4998, 0.5336], ["Ga", 0.0005, 0.8342, 0.5335], ["Ga", 0.9997, 0.3326, 0.5346], ["N", 0.0, 0.5, 0.5206], ["N", 0.1667, 0.8333, 0.5206], ["N", 0.0, 0.0, 0.5206], ["N", 0.1667, 0.3333, 0.5206], ["N", 0.3333, 0.6667, 0.5206], ["N", 0.3333, 0.1667, 0.5206], ["N", 0.5, 0.5, 0.5206], ["N", 0.6667, 0.8333, 0.5206], ["N", 0.5, 0.0, 0.5206], ["N", 0.6667, 0.3333, 0.5206], ["N", 0.8333, 0.6667, 0.5206], ["N", 0.8333, 0.1667, 0.5206], ["Ga", 0.0, 0.5, 0.4796], ["Ga", 0.1667, 0.8333, 0.4796], ["Ga", 0.0, 0.0, 0.4796], ["Ga", 0.1667, 0.3333, 0.4796], ["Ga", 0.3333, 0.6667, 0.4796], ["Ga", 0.3333, 0.1667, 0.4796], ["Ga", 0.5, 0.5, 0.4796], ["Ga", 0.6667, 0.8333, 0.4796], ["Ga", 0.5, 0.0, 0.4796], ["Ga", 0.6667, 0.3333, 0.4796], ["Ga", 0.8333, 0.6667, 0.4796], ["Ga", 0.8333, 0.1667, 0.4796], ["N", 0.1667, 0.6667, 0.4661], ["N", 0.3333, 1.0, 0.4661], ["N", 0.1667, 0.1667, 0.4661], ["N", 0.3333, 0.5, 0.4661], ["N", 0.5, 0.8333, 0.4661], ["N", 0.5, 0.3333, 0.4661], ["N", 0.6667, 0.6667, 0.4661], ["N", 0.8333, 1.0, 0.4661], ["N", 0.6667, 0.1667, 0.4661], ["N", 0.8333, 0.5, 0.4661], ["N", 0.0, 0.8333, 0.4661], ["N", 1.0, 0.3333, 0.4661], ["Ga", 0.1667, 0.6667, 0.4251], ["Ga", 0.3333, 1.0, 0.4251], ["Ga", 0.1667, 0.1667, 0.4251], ["Ga", 0.3333, 0.5, 0.4251], ["Ga", 0.5, 0.8333, 0.4251], ["Ga", 0.5, 0.3333, 0.4251], ["Ga", 0.6667, 0.6667, 0.4251], ["Ga", 0.8333, 1.0, 0.4251], ["Ga", 0.6667, 0.1667, 0.4251], ["Ga", 0.8333, 0.5, 0.4251], ["Ga", 0.0, 0.8333, 0.4251], ["Ga", 1.0, 0.3333, 0.4251], ["N", 0.0, 0.5, 0.4117], ["N", 0.1667, 0.8333, 0.4117], ["N", 0.0, 0.0, 0.4117], ["N", 0.1667, 0.3333, 0.4117], ["N", 0.3333, 0.6667, 0.4117], ["N", 0.3333, 0.1667, 0.4117], ["N", 0.5, 0.5, 0.4117], ["N", 0.6667, 0.8333, 0.4117], ["N", 0.5, 0.0, 0.4117], ["N", 0.6667, 0.3333, 0.4117], ["N", 0.8333, 0.6667, 0.4117], ["N", 0.8333, 0.1667, 0.4117], ["Ga", 0.0, 0.5, 0.3706], ["Ga", 0.1667, 0.8333, 0.3706], ["Ga", 0.0, 0.0, 0.3706], ["Ga", 0.1667, 0.3333, 0.3706], ["Ga", 0.3333, 0.6667, 0.3706], ["Ga", 0.3333, 0.1667, 0.3706], ["Ga", 0.5, 0.5, 0.3706], ["Ga", 0.6667, 0.8333, 0.3706], ["Ga", 0.5, 0.0, 0.3706], ["Ga", 0.6667, 0.3333, 0.3706], ["Ga", 0.8333, 0.6667, 0.3706], ["Ga", 0.8333, 0.1667, 0.3706], ["N", 0.1667, 0.6667, 0.3572], ["N", 0.3333, 1.0, 0.3572], ["N", 0.1667, 0.1667, 0.3572], ["N", 0.3333, 0.5, 0.3572], ["N", 0.5, 0.8333, 0.3572], ["N", 0.5, 0.3333, 0.3572], ["N", 0.6667, 0.6667, 0.3572], ["N", 0.8333, 1.0, 0.3572], ["N", 0.6667, 0.1667, 0.3572], ["N", 0.8333, 0.5, 0.3572], ["N", 0.0, 0.8333, 0.3572], ["N", 1.0, 0.3333, 0.3572], ["H", 0.3333, 1.0, 0.3358], ["H", 0.1667, 0.1667, 0.3358], ["H", 0.3333, 0.5, 0.3358], ["H", 0.5, 0.8333, 0.3358], ["H", 0.6667, 0.6667, 0.3358], ["H", 0.6667, 0.1667, 0.3358], ["H", 0.8333, 0.5, 0.3358], ["H", 0.0, 0.8333, 0.3358], ["H", 1.0, 0.3333, 0.3358], ["Ga", 0.0018, 0.4911, 0.9957], ["Ga", 0.1685, 0.8325, 0.9977], ["Ga", 0.9985, 0.9947, 0.0021], ["Ga", 0.1713, 0.3343, 0.0019], ["Ga", 0.3433, 0.6661, 0.0], ["Ga", 0.333, 0.1618, 0.0023], ["Ga", 0.502, 0.4959, 0.0026], ["Ga", 0.6711, 0.8299, 0.0013], ["Ga", 0.508, 0.0009, 0.9985], ["Ga", 0.6574, 0.3248, 0.9981], ["Ga", 0.8343, 0.6622, 1.0], ["Ga", 0.8336, 0.1643, 0.9999], ["N", 0.1688, 0.6636, 0.0101], ["N", 0.3379, 0.9953, 0.0126], ["N", 0.1646, 0.1629, 0.014], ["N", 0.3368, 0.4997, 0.0152], ["N", 0.506, 0.8353, 0.0137], ["N", 0.4972, 0.3277, 0.0153], ["N", 0.6691, 0.6635, 0.0145], ["N", 0.8355, 0.9991, 0.014], ["N", 0.6687, 0.166, 0.0135], ["N", 0.8334, 0.4923, 0.0105], ["N", 0.0029, 0.8295, 0.014], ["N", 0.0006, 0.3297, 0.0133], ["Ga", 0.1665, 0.6659, 0.0528], ["Ga", 0.3343, 0.9986, 0.0539], ["Ga", 0.1664, 0.1665, 0.0549], ["Ga", 0.334, 0.5005, 0.0552], ["Ga", 0.5009, 0.8341, 0.0543], ["Ga", 0.5003, 0.3327, 0.0552], ["Ga", 0.6673, 0.6665, 0.0549], ["Ga", 0.8336, 0.0005, 0.0547], ["Ga", 0.6665, 0.1666, 0.054], ["Ga", 0.8334, 0.4981, 0.0529], ["Ga", 0.0007, 0.8324, 0.0545], ["Ga", 0.9996, 0.3333, 0.054], ["N", 0.0, 0.5, 0.0679], ["N", 0.1667, 0.8333, 0.0679], ["N", 0.0, 0.0, 0.0679], ["N", 0.1667, 0.3333, 0.0679], ["N", 0.3333, 0.6667, 0.0679], ["N", 0.3333, 0.1667, 0.0679], ["N", 0.5, 0.5, 0.0679], ["N", 0.6667, 0.8333, 0.0679], ["N", 0.5, 0.0, 0.0679], ["N", 0.6667, 0.3333, 0.0679], ["N", 0.8333, 0.6667, 0.0679], ["N", 0.8333, 0.1667, 0.0679], ["Ga", 0.0, 0.5, 0.109], ["Ga", 0.1667, 0.8333, 0.109], ["Ga", 0.0, 0.0, 0.109], ["Ga", 0.1667, 0.3333, 0.109], ["Ga", 0.3333, 0.6667, 0.109], ["Ga", 0.3333, 0.1667, 0.109], ["Ga", 0.5, 0.5, 0.109], ["Ga", 0.6667, 0.8333, 0.109], ["Ga", 0.5, 0.0, 0.109], ["Ga", 0.6667, 0.3333, 0.109], ["Ga", 0.8333, 0.6667, 0.109], ["Ga", 0.8333, 0.1667, 0.109], ["N", 0.1667, 0.6667, 0.1224], ["N", 0.3333, 1.0, 0.1224], ["N", 0.1667, 0.1667, 0.1224], ["N", 0.3333, 0.5, 0.1224], ["N", 0.5, 0.8333, 0.1224], ["N", 0.5, 0.3333, 0.1224], ["N", 0.6667, 0.6667, 0.1224], ["N", 0.8333, 1.0, 0.1224], ["N", 0.6667, 0.1667, 0.1224], ["N", 0.8333, 0.5, 0.1224], ["N", 0.0, 0.8333, 0.1224], ["N", 1.0, 0.3333, 0.1224], ["Ga", 0.1667, 0.6667, 0.1634], ["Ga", 0.3333, 1.0, 0.1634], ["Ga", 0.1667, 0.1667, 0.1634], ["Ga", 0.3333, 0.5, 0.1634], ["Ga", 0.5, 0.8333, 0.1634], ["Ga", 0.5, 0.3333, 0.1634], ["Ga", 0.6667, 0.6667, 0.1634], ["Ga", 0.8333, 1.0, 0.1634], ["Ga", 0.6667, 0.1667, 0.1634], ["Ga", 0.8333, 0.5, 0.1634], ["Ga", 0.0, 0.8333, 0.1634], ["Ga", 1.0, 0.3333, 0.1634], ["N", 0.0, 0.5, 0.1769], ["N", 0.1667, 0.8333, 0.1769], ["N", 0.0, 0.0, 0.1769], ["N", 0.1667, 0.3333, 0.1769], ["N", 0.3333, 0.6667, 0.1769], ["N", 0.3333, 0.1667, 0.1769], ["N", 0.5, 0.5, 0.1769], ["N", 0.6667, 0.8333, 0.1769], ["N", 0.5, 0.0, 0.1769], ["N", 0.6667, 0.3333, 0.1769], ["N", 0.8333, 0.6667, 0.1769], ["N", 0.8333, 0.1667, 0.1769], ["Ga", 0.0, 0.5, 0.2179], ["Ga", 0.1667, 0.8333, 0.2179], ["Ga", 0.0, 0.0, 0.2179], ["Ga", 0.1667, 0.3333, 0.2179], ["Ga", 0.3333, 0.6667, 0.2179], ["Ga", 0.3333, 0.1667, 0.2179], ["Ga", 0.5, 0.5, 0.2179], ["Ga", 0.6667, 0.8333, 0.2179], ["Ga", 0.5, 0.0, 0.2179], ["Ga", 0.6667, 0.3333, 0.2179], ["Ga", 0.8333, 0.6667, 0.2179], ["Ga", 0.8333, 0.1667, 0.2179], ["N", 0.1667, 0.6667, 0.2313], ["N", 0.3333, 1.0, 0.2313], ["N", 0.1667, 0.1667, 0.2313], ["N", 0.3333, 0.5, 0.2313], ["N", 0.5, 0.8333, 0.2313], ["N", 0.5, 0.3333, 0.2313], ["N", 0.6667, 0.6667, 0.2313], ["N", 0.8333, 1.0, 0.2313], ["N", 0.6667, 0.1667, 0.2313], ["N", 0.8333, 0.5, 0.2313], ["N", 0.0, 0.8333, 0.2313], ["N", 1.0, 0.3333, 0.2313], ["H", 0.3333, 1.0, 0.2527], ["H", 0.1667, 0.1667, 0.2527], ["H", 0.3333, 0.5, 0.2527], ["H", 0.5, 0.8333, 0.2527], ["H", 0.6667, 0.6667, 0.2527], ["H", 0.6667, 0.1667, 0.2527], ["H", 0.8333, 0.5, 0.2527], ["H", 0.0, 0.8333, 0.2527], ["H", 1.0, 0.3333, 0.2527], ["O", 0.6247, 0.5709, 0.8678], ["O", 0.5424, 0.6681, 0.9192], ["O", 0.3804, 0.6389, 0.675], ["Si", 0.1046, 0.4028, 0.9419], ["O", 0.3129, 0.8721, 0.746], ["O", 0.3319, 0.4091, 0.7567], ["O", 0.2004, 0.3739, 0.9642], ["Ga", 0.9535, 0.6794, 0.6944], ["O", 0.9714, 0.3803, 0.7409], ["Si", 0.0824, 0.5444, 0.7408], ["O", 0.2882, 0.1461, 0.9636], ["Si", 0.6397, 0.2303, 0.891], ["Ga", 0.3313, 0.415, 0.8543], ["O", 0.2429, 0.5351, 0.9247], ["O", 0.6742, 0.8017, 0.7561], ["O", 0.1194, 0.2707, 0.6276], ["Ga", 0.179, 0.2239, 0.9109], ["O", 0.8357, 0.8131, 0.915], ["O", 0.7047, 0.218, 0.9202], ["Si", 0.9175, 0.7196, 0.8169], ["O", 0.1267, 0.6126, 0.7714], ["Ga", 0.2931, 0.7694, 0.7779], ["Ga", 0.0134, 0.7843, 0.7495], ["O", 0.8421, 0.0685, 0.7661], ["O", 0.1314, 0.6018, 0.8842], ["O", 0.4258, 0.3165, 0.8392], ["Ga", 0.0171, 0.0152, 0.7044], ["O", 0.3764, 0.178, 0.629], ["Ga", 0.4038, 0.7086, 0.8266], ["Si", 0.6917, 0.9427, 0.773], ["O", 0.0951, 0.1956, 0.7333], ["O", 0.614, 0.2311, 0.8203], ["O", 0.9376, 0.3729, 0.8322], ["O", 0.6638, 0.971, 0.9184], ["O", 0.721, 0.8556, 0.6257], ["O", 0.6927, 0.8605, 0.8684], ["Ga", 0.4324, 0.5367, 0.7833], ["Si", 0.2525, 0.5234, 0.6926], ["Ga", 0.5665, 0.9156, 0.8825], ["Si", 0.7475, 0.793, 0.7269], ["Ga", 0.5416, 0.8137, 0.9407], ["O", 0.8084, 0.5488, 0.8224], ["O", 0.2153, 0.6689, 0.8293], ["O", 0.415, 0.6745, 0.9645], ["O", 0.6091, 0.0967, 0.8703], ["Ga", 0.9833, 0.2365, 0.7573], ["O", 0.1496, 0.3749, 0.842], ["Ga", 0.1039, 0.5146, 0.8509], ["Ga", 0.8216, 0.5113, 0.6427], ["O", 0.0506, 0.2772, 0.919], ["Ga", 0.404, 0.5214, 0.9417], ["O", 0.4535, 0.9887, 0.6276], ["O", 0.4857, 0.0967, 0.723], ["O", 0.3382, 0.2182, 0.7222], ["O", 0.061, 0.2939, 0.792], ["O", 0.9733, 0.8423, 0.6794], ["Ga", 0.6818, 0.7144, 0.8924], ["Si", 0.0477, 0.1349, 0.6475], ["Ga", 0.7846, 0.9302, 0.8346], ["O", 0.4002, 0.7937, 0.9039], ["O", 0.1614, 0.0499, 0.917], ["O", 0.6302, 0.6834, 0.7033], ["O", 0.216, 0.5794, 0.721], ["Si", 0.1073, 0.566, 0.6477], ["O", 0.3099, 0.0008, 0.6743], ["Si", 0.495, 0.3452, 0.6399], ["O", 0.789, 0.5363, 0.6792], ["Ga", 0.6364, 0.5863, 0.8305], ["O", 0.4355, 0.1965, 0.7755], ["O", 0.022, 0.6448, 0.7268], ["O", 0.7137, 0.8418, 0.9625], ["Si", 0.3378, 0.0129, 0.6416], ["O", 0.8212, 0.1558, 0.9616], ["Ga", 0.5083, 0.2629, 0.742], ["O", 0.8394, 0.6881, 0.9624], ["O", 0.3445, 0.911, 0.8049], ["Si", 0.1584, 0.0023, 0.9488], ["Si", 0.2824, 0.6323, 0.8963], ["Ga", 0.2976, 0.0374, 0.7112], ["O", 0.6509, 0.3711, 0.6265], ["O", 0.5453, 0.9854, 0.96], ["O", 0.2847, 0.4021, 0.7019], ["O", 0.3459, 0.5726, 0.8727], ["O", 0.0616, 0.6709, 0.6626], ["O", 0.987, 0.769, 0.7863], ["Ga", 0.4612, 0.2987, 0.9455], ["Si", 0.7376, 0.9913, 0.6431], ["O", 0.4369, 0.5591, 0.8253], ["Si", 0.0087, 0.2687, 0.8234], ["O", 0.665, 0.9089, 0.8063], ["O", 0.5103, 0.8598, 0.7179], ["O", 0.5754, 0.4965, 0.7947], ["O", 0.7453, 0.3706, 0.8746], ["Ga", 0.2192, 0.845, 0.8347], ["O", 0.476, 0.8699, 0.8464], ["O", 0.172, 0.8724, 0.9597], ["O", 0.3362, 0.0217, 0.8514], ["O", 0.126, 0.1284, 0.6754], ["O", 0.0152, 0.4604, 0.9576], ["O", 0.2353, 0.2397, 0.8739], ["O", 0.1179, 0.9444, 0.7263], ["O", 0.3627, 0.3543, 0.9221], ["O", 0.1884, 0.8976, 0.6254], ["O", 0.0387, 0.7866, 0.84], ["Ga", 0.5374, 0.7845, 0.6874], ["O", 0.5805, 0.2584, 0.9634], ["O", 0.8468, 0.7242, 0.7304], ["O", 0.6208, 0.9369, 0.6663], ["O", 0.9209, 0.1129, 0.8351], ["O", 0.9585, 0.4719, 0.6279], ["O", 0.5067, 0.4698, 0.9648], ["O", 0.5078, 0.3654, 0.6726], ["O", 0.4076, 0.6925, 0.7864], ["Ga", 0.3629, 0.181, 0.8693], ["O", 0.6279, 0.4339, 0.7311], ["Si", 0.6886, 0.0967, 0.9413], ["Ga", 0.0144, 0.8394, 0.6431], ["Ga", 0.6209, 0.5017, 0.6978], ["Si", 0.4774, 0.9545, 0.7372], ["O", 0.1174, 0.467, 0.6713], ["O", 0.9949, 0.9673, 0.9607], ["Ga", 0.7736, 0.3776, 0.8376], ["Si", 0.2616, 0.3092, 0.7297], ["O", 0.5772, 0.99, 0.7644], ["O", 0.8908, 0.0865, 0.6574], ["Si", 0.8389, 0.8192, 0.9483], ["O", 0.8734, 0.6803, 0.6246], ["O", 0.836, 0.9459, 0.7133], ["O", 0.4592, 0.4502, 0.6241], ["O", 0.7301, 0.0989, 0.6206], ["Ga", 0.4998, 0.0413, 0.8329], ["O", 0.4891, 0.2197, 0.8981], ["Ga", 0.5005, 0.3041, 0.8052], ["O", 0.0241, 0.0016, 0.626], ["O", 0.2321, 0.6262, 0.6254], ["O", 0.8009, 0.7707, 0.8232]]}, "structure_after_r2scan": {"lattice_angstrom": [[9.567, 5.524, 0.0], [-9.567, 5.524, 0.0], [0.0, 0.0, 47.676]], "sites_fractional": [["Ga", 0.9969, 0.4974, 0.5882], ["Ga", 0.171, 0.8415, 0.5873], ["Ga", 0.9999, 0.0035, 0.5865], ["Ga", 0.162, 0.328, 0.5911], ["Ga", 0.3198, 0.6616, 0.591], ["Ga", 0.3354, 0.1659, 0.5869], ["Ga", 0.493, 0.4978, 0.5876], ["Ga", 0.6703, 0.8333, 0.589], ["Ga", 0.5116, 0.0037, 0.5927], ["Ga", 0.6623, 0.3353, 0.5862], ["Ga", 0.8343, 0.6697, 0.5865], ["Ga", 0.8228, 0.1617, 0.5871], ["N", 0.1596, 0.669, 0.575], ["N", 0.3389, 0.0025, 0.5747], ["N", 0.1701, 0.1683, 0.575], ["N", 0.3248, 0.4983, 0.5763], ["N", 0.4961, 0.8285, 0.578], ["N", 0.4966, 0.3334, 0.5737], ["N", 0.6636, 0.6633, 0.5752], ["N", 0.8345, 0.0013, 0.5734], ["N", 0.661, 0.1711, 0.5737], ["N", 0.832, 0.5001, 0.5748], ["N", 0.0012, 0.837, 0.5745], ["N", 0.996, 0.33, 0.5761], ["Ga", 0.1661, 0.6673, 0.5341], ["Ga", 0.3351, 0.0007, 0.5342], ["Ga", 0.1677, 0.1677, 0.534], ["Ga", 0.3314, 0.4998, 0.5349], ["Ga", 0.4989, 0.833, 0.5357], ["Ga", 0.4995, 0.3331, 0.5333], ["Ga", 0.6659, 0.6665, 0.5341], ["Ga", 0.8334, 0.0001, 0.5334], ["Ga", 0.6648, 0.1663, 0.5336], ["Ga", 0.8334, 0.4997, 0.5337], ["Ga", 0.0008, 0.8342, 0.5336], ["Ga", 0.9997, 0.3325, 0.5346], ["N", 0.0, 0.5, 0.5206], ["N", 0.1667, 0.8333, 0.5206], ["N", 0.0, 0.0, 0.5206], ["N", 0.1667, 0.3333, 0.5206], ["N", 0.3333, 0.6667, 0.5206], ["N", 0.3333, 0.1667, 0.5206], ["N", 0.5, 0.5, 0.5206], ["N", 0.6667, 0.8333, 0.5206], ["N", 0.5, 0.0, 0.5206], ["N", 0.6667, 0.3333, 0.5206], ["N", 0.8333, 0.6667, 0.5206], ["N", 0.8333, 0.1667, 0.5206], ["Ga", 0.0, 0.5, 0.4796], ["Ga", 0.1667, 0.8333, 0.4796], ["Ga", 0.0, 0.0, 0.4796], ["Ga", 0.1667, 0.3333, 0.4796], ["Ga", 0.3333, 0.6667, 0.4796], ["Ga", 0.3333, 0.1667, 0.4796], ["Ga", 0.5, 0.5, 0.4796], ["Ga", 0.6667, 0.8333, 0.4796], ["Ga", 0.5, 0.0, 0.4796], ["Ga", 0.6667, 0.3333, 0.4796], ["Ga", 0.8333, 0.6667, 0.4796], ["Ga", 0.8333, 0.1667, 0.4796], ["N", 0.1667, 0.6667, 0.4661], ["N", 0.3333, 1.0, 0.4661], ["N", 0.1667, 0.1667, 0.4661], ["N", 0.3333, 0.5, 0.4661], ["N", 0.5, 0.8333, 0.4661], ["N", 0.5, 0.3333, 0.4661], ["N", 0.6667, 0.6667, 0.4661], ["N", 0.8333, 1.0, 0.4661], ["N", 0.6667, 0.1667, 0.4661], ["N", 0.8333, 0.5, 0.4661], ["N", 0.0, 0.8333, 0.4661], ["N", 1.0, 0.3333, 0.4661], ["Ga", 0.1667, 0.6667, 0.4251], ["Ga", 0.3333, 1.0, 0.4251], ["Ga", 0.1667, 0.1667, 0.4251], ["Ga", 0.3333, 0.5, 0.4251], ["Ga", 0.5, 0.8333, 0.4251], ["Ga", 0.5, 0.3333, 0.4251], ["Ga", 0.6667, 0.6667, 0.4251], ["Ga", 0.8333, 1.0, 0.4251], ["Ga", 0.6667, 0.1667, 0.4251], ["Ga", 0.8333, 0.5, 0.4251], ["Ga", 0.0, 0.8333, 0.4251], ["Ga", 1.0, 0.3333, 0.4251], ["N", 0.0, 0.5, 0.4117], ["N", 0.1667, 0.8333, 0.4117], ["N", 0.0, 0.0, 0.4117], ["N", 0.1667, 0.3333, 0.4117], ["N", 0.3333, 0.6667, 0.4117], ["N", 0.3333, 0.1667, 0.4117], ["N", 0.5, 0.5, 0.4117], ["N", 0.6667, 0.8333, 0.4117], ["N", 0.5, 0.0, 0.4117], ["N", 0.6667, 0.3333, 0.4117], ["N", 0.8333, 0.6667, 0.4117], ["N", 0.8333, 0.1667, 0.4117], ["Ga", 0.0, 0.5, 0.3706], ["Ga", 0.1667, 0.8333, 0.3706], ["Ga", 0.0, 0.0, 0.3706], ["Ga", 0.1667, 0.3333, 0.3706], ["Ga", 0.3333, 0.6667, 0.3706], ["Ga", 0.3333, 0.1667, 0.3706], ["Ga", 0.5, 0.5, 0.3706], ["Ga", 0.6667, 0.8333, 0.3706], ["Ga", 0.5, 0.0, 0.3706], ["Ga", 0.6667, 0.3333, 0.3706], ["Ga", 0.8333, 0.6667, 0.3706], ["Ga", 0.8333, 0.1667, 0.3706], ["N", 0.1667, 0.6667, 0.3572], ["N", 0.3333, 1.0, 0.3572], ["N", 0.1667, 0.1667, 0.3572], ["N", 0.3333, 0.5, 0.3572], ["N", 0.5, 0.8333, 0.3572], ["N", 0.5, 0.3333, 0.3572], ["N", 0.6667, 0.6667, 0.3572], ["N", 0.8333, 1.0, 0.3572], ["N", 0.6667, 0.1667, 0.3572], ["N", 0.8333, 0.5, 0.3572], ["N", 0.0, 0.8333, 0.3572], ["N", 1.0, 0.3333, 0.3572], ["H", 0.3333, 1.0, 0.3358], ["H", 0.1667, 0.1667, 0.3358], ["H", 0.3333, 0.5, 0.3358], ["H", 0.5, 0.8333, 0.3358], ["H", 0.6667, 0.6667, 0.3358], ["H", 0.6667, 0.1667, 0.3358], ["H", 0.8333, 0.5, 0.3358], ["H", 0.0, 0.8333, 0.3358], ["H", 1.0, 0.3333, 0.3358], ["Ga", 0.0026, 0.4935, 0.9957], ["Ga", 0.1691, 0.8355, 0.9976], ["Ga", 0.9994, 0.9974, 0.0022], ["Ga", 0.172, 0.3374, 0.0018], ["Ga", 0.3444, 0.6689, 0.9999], ["Ga", 0.3338, 0.1643, 0.0024], ["Ga", 0.5026, 0.4987, 0.0028], ["Ga", 0.6715, 0.8321, 0.0013], ["Ga", 0.5087, 0.0033, 0.9987], ["Ga", 0.6579, 0.3271, 0.9984], ["Ga", 0.8352, 0.6652, 0.0], ["Ga", 0.834, 0.1666, 1.0], ["N", 0.1698, 0.6664, 0.0099], ["N", 0.3385, 0.9977, 0.0126], ["N", 0.1653, 0.1658, 0.014], ["N", 0.3375, 0.5025, 0.0152], ["N", 0.5071, 0.8379, 0.0138], ["N", 0.4976, 0.3302, 0.0155], ["N", 0.6701, 0.6662, 0.0146], ["N", 0.8363, 0.0012, 0.014], ["N", 0.6693, 0.1683, 0.0136], ["N", 0.8344, 0.495, 0.0104], ["N", 0.0041, 0.8324, 0.014], ["N", 0.0014, 0.3322, 0.0133], ["Ga", 0.1666, 0.6664, 0.0527], ["Ga", 0.3343, 0.9988, 0.0539], ["Ga", 0.1663, 0.1669, 0.0549], ["Ga", 0.3341, 0.5007, 0.0552], ["Ga", 0.501, 0.8344, 0.0544], ["Ga", 0.5003, 0.333, 0.0553], ["Ga", 0.6674, 0.6669, 0.0549], ["Ga", 0.8336, 0.0007, 0.0547], ["Ga", 0.6665, 0.1668, 0.0541], ["Ga", 0.8335, 0.4985, 0.0529], ["Ga", 0.0008, 0.8328, 0.0545], ["Ga", 0.9997, 0.3335, 0.054], ["N", 0.0, 0.5, 0.0679], ["N", 0.1667, 0.8333, 0.0679], ["N", 0.0, 0.0, 0.0679], ["N", 0.1667, 0.3333, 0.0679], ["N", 0.3333, 0.6667, 0.0679], ["N", 0.3333, 0.1667, 0.0679], ["N", 0.5, 0.5, 0.0679], ["N", 0.6667, 0.8333, 0.0679], ["N", 0.5, 0.0, 0.0679], ["N", 0.6667, 0.3333, 0.0679], ["N", 0.8333, 0.6667, 0.0679], ["N", 0.8333, 0.1667, 0.0679], ["Ga", 0.0, 0.5, 0.109], ["Ga", 0.1667, 0.8333, 0.109], ["Ga", 0.0, 0.0, 0.109], ["Ga", 0.1667, 0.3333, 0.109], ["Ga", 0.3333, 0.6667, 0.109], ["Ga", 0.3333, 0.1667, 0.109], ["Ga", 0.5, 0.5, 0.109], ["Ga", 0.6667, 0.8333, 0.109], ["Ga", 0.5, 0.0, 0.109], ["Ga", 0.6667, 0.3333, 0.109], ["Ga", 0.8333, 0.6667, 0.109], ["Ga", 0.8333, 0.1667, 0.109], ["N", 0.1667, 0.6667, 0.1224], ["N", 0.3333, 1.0, 0.1224], ["N", 0.1667, 0.1667, 0.1224], ["N", 0.3333, 0.5, 0.1224], ["N", 0.5, 0.8333, 0.1224], ["N", 0.5, 0.3333, 0.1224], ["N", 0.6667, 0.6667, 0.1224], ["N", 0.8333, 1.0, 0.1224], ["N", 0.6667, 0.1667, 0.1224], ["N", 0.8333, 0.5, 0.1224], ["N", 0.0, 0.8333, 0.1224], ["N", 1.0, 0.3333, 0.1224], ["Ga", 0.1667, 0.6667, 0.1634], ["Ga", 0.3333, 1.0, 0.1634], ["Ga", 0.1667, 0.1667, 0.1634], ["Ga", 0.3333, 0.5, 0.1634], ["Ga", 0.5, 0.8333, 0.1634], ["Ga", 0.5, 0.3333, 0.1634], ["Ga", 0.6667, 0.6667, 0.1634], ["Ga", 0.8333, 1.0, 0.1634], ["Ga", 0.6667, 0.1667, 0.1634], ["Ga", 0.8333, 0.5, 0.1634], ["Ga", 0.0, 0.8333, 0.1634], ["Ga", 1.0, 0.3333, 0.1634], ["N", 0.0, 0.5, 0.1769], ["N", 0.1667, 0.8333, 0.1769], ["N", 0.0, 0.0, 0.1769], ["N", 0.1667, 0.3333, 0.1769], ["N", 0.3333, 0.6667, 0.1769], ["N", 0.3333, 0.1667, 0.1769], ["N", 0.5, 0.5, 0.1769], ["N", 0.6667, 0.8333, 0.1769], ["N", 0.5, 0.0, 0.1769], ["N", 0.6667, 0.3333, 0.1769], ["N", 0.8333, 0.6667, 0.1769], ["N", 0.8333, 0.1667, 0.1769], ["Ga", 0.0, 0.5, 0.2179], ["Ga", 0.1667, 0.8333, 0.2179], ["Ga", 0.0, 0.0, 0.2179], ["Ga", 0.1667, 0.3333, 0.2179], ["Ga", 0.3333, 0.6667, 0.2179], ["Ga", 0.3333, 0.1667, 0.2179], ["Ga", 0.5, 0.5, 0.2179], ["Ga", 0.6667, 0.8333, 0.2179], ["Ga", 0.5, 0.0, 0.2179], ["Ga", 0.6667, 0.3333, 0.2179], ["Ga", 0.8333, 0.6667, 0.2179], ["Ga", 0.8333, 0.1667, 0.2179], ["N", 0.1667, 0.6667, 0.2313], ["N", 0.3333, 1.0, 0.2313], ["N", 0.1667, 0.1667, 0.2313], ["N", 0.3333, 0.5, 0.2313], ["N", 0.5, 0.8333, 0.2313], ["N", 0.5, 0.3333, 0.2313], ["N", 0.6667, 0.6667, 0.2313], ["N", 0.8333, 1.0, 0.2313], ["N", 0.6667, 0.1667, 0.2313], ["N", 0.8333, 0.5, 0.2313], ["N", 0.0, 0.8333, 0.2313], ["N", 1.0, 0.3333, 0.2313], ["H", 0.3333, 1.0, 0.2527], ["H", 0.1667, 0.1667, 0.2527], ["H", 0.3333, 0.5, 0.2527], ["H", 0.5, 0.8333, 0.2527], ["H", 0.6667, 0.6667, 0.2527], ["H", 0.6667, 0.1667, 0.2527], ["H", 0.8333, 0.5, 0.2527], ["H", 0.0, 0.8333, 0.2527], ["H", 1.0, 0.3333, 0.2527], ["O", 0.6318, 0.5797, 0.8666], ["O", 0.5487, 0.6738, 0.9196], ["O", 0.3707, 0.6295, 0.6756], ["Si", 0.1083, 0.4102, 0.9415], ["O", 0.3271, 0.8808, 0.7396], ["O", 0.3328, 0.3968, 0.7584], ["O", 0.2033, 0.3822, 0.9643], ["Ga", 0.9613, 0.6737, 0.6924], ["O", 0.9629, 0.3687, 0.7414], ["Si", 0.0734, 0.5326, 0.7402], ["O", 0.2876, 0.1511, 0.9639], ["Si", 0.647, 0.2437, 0.8914], ["Ga", 0.3408, 0.4267, 0.8521], ["O", 0.2456, 0.5451, 0.925], ["O", 0.6744, 0.7929, 0.7549], ["O", 0.1201, 0.2731, 0.6276], ["Ga", 0.1841, 0.2312, 0.9094], ["O", 0.8373, 0.8179, 0.9149], ["O", 0.7022, 0.2252, 0.9212], ["Si", 0.9282, 0.731, 0.8168], ["O", 0.123, 0.6141, 0.7698], ["Ga", 0.2923, 0.7701, 0.7725], ["Ga", 0.0001, 0.7704, 0.7486], ["O", 0.8471, 0.0558, 0.7688], ["O", 0.1398, 0.6061, 0.8824], ["O", 0.4323, 0.3297, 0.8369], ["Ga", 0.0216, 0.0113, 0.705], ["O", 0.3742, 0.1742, 0.6297], ["Ga", 0.4371, 0.7487, 0.819], ["Si", 0.692, 0.9309, 0.7721], ["O", 0.0955, 0.1878, 0.7338], ["O", 0.6316, 0.2532, 0.8215], ["O", 0.9503, 0.3893, 0.8317], ["O", 0.6651, 0.9785, 0.9182], ["O", 0.7268, 0.8492, 0.6253], ["O", 0.6965, 0.8677, 0.8682], ["Ga", 0.4383, 0.5415, 0.7818], ["Si", 0.2476, 0.5078, 0.6931], ["Ga", 0.5708, 0.9227, 0.8819], ["Si", 0.7464, 0.7882, 0.7252], ["Ga", 0.5462, 0.8194, 0.9405], ["O", 0.8177, 0.5629, 0.823], ["O", 0.2419, 0.6842, 0.8281], ["O", 0.4193, 0.6808, 0.9645], ["O", 0.6199, 0.1092, 0.8713], ["Ga", 0.9805, 0.2258, 0.7572], ["O", 0.1586, 0.3812, 0.8398], ["Ga", 0.1258, 0.53, 0.8483], ["Ga", 0.8211, 0.5049, 0.6423], ["O", 0.0566, 0.2846, 0.9187], ["Ga", 0.4063, 0.5277, 0.9415], ["O", 0.4435, 0.9798, 0.6284], ["O", 0.5089, 0.1059, 0.7212], ["O", 0.3353, 0.2015, 0.7241], ["O", 0.0594, 0.2963, 0.791], ["O", 0.9764, 0.8371, 0.6791], ["Ga", 0.6843, 0.7192, 0.8919], ["Si", 0.0426, 0.1374, 0.6473], ["Ga", 0.787, 0.9368, 0.8341], ["O", 0.4066, 0.7976, 0.9023], ["O", 0.1627, 0.0564, 0.9169], ["O", 0.6296, 0.68, 0.7013], ["O", 0.2079, 0.5642, 0.7212], ["Si", 0.1064, 0.5495, 0.6481], ["O", 0.3075, 0.9975, 0.6759], ["Si", 0.4947, 0.3406, 0.6401], ["O", 0.7914, 0.5331, 0.6785], ["Ga", 0.6437, 0.6024, 0.8293], ["O", 0.4605, 0.2015, 0.7756], ["O", 0.0142, 0.6331, 0.726], ["O", 0.7161, 0.8473, 0.9626], ["Si", 0.3315, 0.0076, 0.6432], ["O", 0.8202, 0.1598, 0.9618], ["Ga", 0.5156, 0.2611, 0.7408], ["O", 0.841, 0.6938, 0.9626], ["O", 0.3482, 0.9069, 0.7992], ["Si", 0.159, 0.0083, 0.9486], ["Si", 0.288, 0.6349, 0.8953], ["Ga", 0.299, 0.0161, 0.7144], ["O", 0.6501, 0.3654, 0.6264], ["O", 0.5462, 0.9889, 0.9602], ["O", 0.2904, 0.3953, 0.7035], ["O", 0.3521, 0.5668, 0.8744], ["O", 0.0693, 0.6577, 0.6636], ["O", 0.9866, 0.774, 0.7854], ["Ga", 0.4603, 0.304, 0.9462], ["Si", 0.7323, 0.9821, 0.6418], ["O", 0.4511, 0.5848, 0.8235], ["Si", 0.0111, 0.2782, 0.8227], ["O", 0.6546, 0.885, 0.8053], ["O", 0.532, 0.8635, 0.7167], ["O", 0.5856, 0.5094, 0.7937], ["O", 0.7594, 0.384, 0.876], ["Ga", 0.2364, 0.855, 0.8304], ["O", 0.4925, 0.894, 0.8441], ["O", 0.1732, 0.8789, 0.9597], ["O", 0.3476, 0.0372, 0.847], ["O", 0.1167, 0.1265, 0.6753], ["O", 0.0163, 0.4636, 0.9577], ["O", 0.242, 0.2478, 0.8726], ["O", 0.113, 0.9339, 0.727], ["O", 0.3649, 0.3595, 0.9221], ["O", 0.1816, 0.8947, 0.6265], ["O", 0.057, 0.7964, 0.8382], ["Ga", 0.533, 0.7732, 0.6858], ["O", 0.5782, 0.2615, 0.964], ["O", 0.8392, 0.7137, 0.729], ["O", 0.6118, 0.9231, 0.6641], ["O", 0.9115, 0.1228, 0.8345], ["O", 0.9562, 0.4628, 0.6281], ["O", 0.5062, 0.4741, 0.9651], ["O", 0.5088, 0.3608, 0.6728], ["O", 0.4098, 0.6952, 0.7801], ["Ga", 0.3697, 0.1925, 0.8665], ["O", 0.6257, 0.4361, 0.7308], ["Si", 0.6882, 0.1018, 0.9414], ["Ga", 0.005, 0.8427, 0.6422], ["Ga", 0.6243, 0.5007, 0.6969], ["Si", 0.4992, 0.9631, 0.7343], ["O", 0.1132, 0.4462, 0.6715], ["O", 0.9958, 0.9719, 0.9607], ["Ga", 0.7905, 0.3986, 0.8391], ["Si", 0.264, 0.2983, 0.731], ["O", 0.5859, 0.9878, 0.7631], ["O", 0.8834, 0.0913, 0.6553], ["Si", 0.8407, 0.8243, 0.9482], ["O", 0.8746, 0.6759, 0.6247], ["O", 0.8387, 0.9433, 0.7128], ["O", 0.4623, 0.4487, 0.6244], ["O", 0.7117, 0.0776, 0.618], ["Ga", 0.5239, 0.0706, 0.8352], ["O", 0.494, 0.2303, 0.8956], ["Ga", 0.5172, 0.3198, 0.8036], ["O", 0.0204, 0.0046, 0.6258], ["O", 0.2281, 0.6066, 0.6251], ["O", 0.8153, 0.7858, 0.8241]]}, "definitions": "The barrier for holes is the channel's valence edge less the insulator's, and that for electrons is the insulator's conduction edge less the channel's. By our own rule, the glass's valence edge passes over one filled level for every 20 anions, which in oxides usually puts it 0.2 to 0.7 eV under the highest, and with nitrogen can put it further. Its conduction edge passes over up to as many empty levels that are spread over fewer than ten atoms.", "run_times": ["r²SCAN and HSE06 on the channel's crystal (4 atoms): 11 s on 16 vCPUs (Intel Xeon).", "melt, quench and vibrations of the glass with PET-MAD, 6 runs (116 atoms): 2,761 to 3,453 s each on 4 vCPUs (AMD EPYC).", "r²SCAN relaxation of the glass in the DFT code, 6 runs (116 atoms): 217 to 787 s each on 16 vCPUs (AMD EPYC, Intel Xeon).", "levels of the glass in the DFT code, once with HSE06 and twice with dielectric-dependent PBE0, 6 runs (116 atoms): 516 to 884 s each on 16 vCPUs (AMD EPYC, Intel Xeon).", "melt and quench of the insulator on the channel with PET-MAD, 10 runs (304 atoms): 851 to 1,774 s each on 16 vCPUs (AMD EPYC, Intel Xeon).", "r²SCAN relaxation of the stack in the DFT code, 10 runs (394 atoms): 406 to 622 s each on 16 vCPUs (AMD EPYC, Intel Xeon)."]}